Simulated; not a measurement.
{"formula": "ScNbAs", "space_group": "Pnma", "property": "optical response and colour of a metal", "method": {"name": "r²SCAN", "program": "dft", "known_error": "In our tests on 21 metals, its reflectance near 633 nm missed the measured one by 4 percentage points in the median, but by 19 to 28 in copper, TiN and AuAl₂, and in an earlier test by 38 in VN."}, "notes": ["The spectrum is that of independent particles, without local fields or spin–orbit coupling. The free electrons' damping isn't calculated, but taken as 0.1 eV. The transitions between bands are smeared by 0.1 eV, and their lifetimes, which would smooth peaks and dips, are left out.", "A reflectance is a flat surface's at normal incidence, and the colour is that of its mirror reflection in daylight. They and ε are means over polarisations. The film is free-standing and has that mean ε, and the sunlight is AM1.5G. The sphere is far smaller than the wavelength, and a value for a range is a mean over photon energy.", "The lowest plasmon is taken as the first energy at which ε₁ rises through zero with an ε₂ under 2, or under 5 if that zero is sharp. The strongest peak of energy loss can lie far higher. Over 8 eV ε₁ often grazes zero, so the plasmon can be many eV wide, and another zero could have counted. Its energy hasn't been tested against measurement."], "structure": {"cell": {"a": 7.059, "b": 3.654, "c": 8.52}, "sites": [["Sc", "4c", 0.0462, 0.25, 0.1625], ["Nb", "4c", 0.1287, 0.25, 0.5551], ["As", "4c", 0.2512, 0.25, 0.8556]], "relaxed_in": "r²SCAN", "starting_structure": "a calculated one from the Alexandria database"}, "values": {"unscreened_plasma_energy_of_free_electrons_eV": 2.87, "least_unscreened_plasma_energy_over_polarisations_eV": 2.25, "polarisation_of_plasmon_and_onset": "along b", "lowest_plasmon_eV": 18.64, "interband_onset_eV": null, "reflectance_percent": {"450 nm": 45, "550 nm": 50, "633 nm": 53, "650 nm": 52}, "permittivity_at_633_nm": {"ε1": 5.5, "ε2": 23}, "interband_ε2": {"0.5 eV": 22, "0.75 eV": 33, "1 eV": 25, "1.25 eV": 24, "1.5 eV": 23, "2 eV": 22, "3 eV": 14, "5 eV": 8.8}, "colour_CIELAB": {"L*": 76, "a*": 1, "b*": 5, "C*": 5}, "sunlight_absorbed_by_an_opaque_piece_percent": 49, "daylight_through_a_10_nm_film_percent": 24, "width_of_hyperbolic_range_eV": 0.0, "absorption_of_a_small_sphere_in_water_um2_per_um3": {"400 to 700 nm": 13, "700 to 1350 nm": 4.5}, "mean_interband_ε2_from_800_to_2500_nm": 26}, "ground_state": {"method": "r²SCAN", "program": "dft", "energy_above_hull_meV_per_atom": 60, "magnetic_order": "none"}, "notes_on_the_results": {"notes": ["The free electrons' plasma energy is 2.87 eV (2.3 along a, 3.4 along b and 2.9 along c). The plasmon is given for light polarised along b, where the crystal conducts best. That polarisation's ε₁ first rises through zero at 0.52 eV, but with an ε₂ of 20 that is too damped to count as a plasmon. The lowest zero that is sharp, or has little loss, is the plasmon at 18.64 eV.", "Up to 8 eV, the mean ε₂ of the transitions between bands has a local peak of 34 at 0.7 eV. For light polarised along b, the ε₂ of the transitions between bands is already over 1 at 0.3 eV, the lowest energy that is looked at, so no onset is given. A clear window, in which it stays under 1 just above the plasmon, is looked for only where the plasmon lies under 5 eV.", "At 633 nm, depending on the polarisation, it reflects 54% along a, 50% along b and 54% along c, a contrast of 4 points.", "The absorption of a small sphere of it in water has no strong, clear peak between 0.5 and 5 eV, but rises to 49 μm² per μm³ by 5 eV. The sphere's plasmon needs ε₁ near −3.5 and a small ε₂.", "From 4.56 eV to 5.85 eV, ε₁ is negative for one polarisation and positive for another, and that is the widest of several such stretches. But to count as hyperbolic it has to be larger in size than ε₂ in both, and no such range is 0.05 eV wide. Within that stretch it comes nearest at 5.33 eV, where ε is −2.2 + 9.2i along a, 0.35 + 10i along b and 2.4 + 9.7i along c."]}, "run_times": {"this_property": ["r²SCAN single point with independent-particle optics (12 atoms, 280 k-points, 140-point k-mesh for the optics, 185 bands, k·p interpolation between the k-points): 2.2 min on 4 vCPUs (AMD EPYC)."]}}